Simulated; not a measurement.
{"formula": "PbICl", "space_group": "Pnma", "property": "core-level binding energy in X-ray photoemission", "of": {"line": "Cl 2p3/2"}, "method": {"name": "HSE06 without the valence electrons' spin–orbit coupling, with a core electron taken out of one atom in a supercell of 48 atoms, and the valence electrons relaxed (ΔSCF)", "program": "dft", "known_error": "In our tests without moments, this calculation in HSE06 missed 25 measured lines of B to Ti by 0.45 eV on average, mostly on the low side."}, "notes": ["The hole leaves the supercell charged. The DFT code adds 0.28 eV for its periodic images, with the electrons' permittivity of 6.3 to 7.0 that it gives in r²SCAN.", "Counted from the valence band's top, an energy tells as much of that top as of the atom's charge, and a spectrum that is counted from the Fermi level would lie higher.", "If the valence band's top is mainly of the p states of I, spin–orbit coupling would raise it, and the energy with it, by tenths of an eV.", "The energies are the calculation's own, with no measured line to set their scale. In the supercell, the DFT code's search for a lower state of the electrons was off. Satellites, vibrations and surfaces are left out.", "The remaining notes are on the crystal's structure and ground state.", "Without spin–orbit coupling, the gap in r²SCAN+rVV10 of a halide of Tl or Pb is typically about 10% too narrow.", "With spin–orbit coupling a gap in r²SCAN+rVV10 is usually too narrow, so it needn't be nearer the real one than the gap without."], "caution": "The crystal's structure or ground state is in some doubt; see the notes after the results.", "structure": {"cell": {"a": 8.177, "b": 4.59, "c": 9.634}, "sites": [["Pb", "4c", 0.2069, 0.25, 0.1237], ["I", "4c", 0.4689, 0.25, 0.8304], ["Cl", "4c", 0.3598, 0.25, 0.4405]], "relaxed_in": "r²SCAN+rVV10", "starting_structure": "a calculated one from the Materials Project"}, "values": {"binding_energy_from_the_valence_band_top_eV": 196.11, "counted_from": "the valence band's top"}, "ground_state": {"method": "r²SCAN+rVV10", "program": "dft", "energy_above_hull_meV_per_atom": 0, "magnetic_order": "none"}, "notes_on_the_results": {"notes": ["The same calculation in plain r²SCAN gives 198.73 eV. Part of that difference is the core's own, and alike in all of the element's crystals.", "The remaining notes are on the crystal's structure and ground state.", "Learned potentials relaxed some other structures of this formula and put them higher, and DFT didn't calculate them, so one may still be lower."]}, "run_times": {"this_property": ["HSE06 single point (12 atoms, 16 k-points): 21 s on 16 vCPUs (AMD EPYC).", "r²SCAN DFPT permittivity and Born charges with their ground state (12 atoms, 45 k-points, further k-points of its own for the field's response): 21 s on 16 vCPUs (AMD EPYC).", "pydefect, image-charge correction: 2 s on 4 vCPUs (AMD EPYC).", "HSE06 ΔSCF core-level binding energy from a ground state and a spin-polarised core-hole run (48 atoms, 4 k-points): 22 min on 32 vCPUs (Intel Xeon).", "r²SCAN+rVV10 single point (12 atoms, 16 k-points): 10 s on 4 vCPUs (AMD EPYC).", "r²SCAN single point (12 atoms, 16 k-points): 9 s on 4 vCPUs (AMD EPYC).", "r²SCAN ΔSCF core-level binding energy from a ground state and a spin-polarised core-hole run (48 atoms, 4 k-points): 76 s on 16 vCPUs (AMD EPYC).", "Together these used 12 vCPU-hours."]}}